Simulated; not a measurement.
{"formula": "CsPbSbBr6", "space_group": "P312", "property": "refractive index and optical absorption", "method": {"name": "r²SCAN with spin–orbit coupling, by independent particles, with the shift that would give HSE06's gap without the coupling, and without excitons, local fields or phonons", "program": "dft", "known_error": "In our tests it missed 15 measured gaps of compounds of Tl, Pb or Bi by 0.4 eV on average, mostly too low, and eight refractive indices were 4% too high."}, "notes": ["Each transition is smeared by 0.1 eV, which limits how well an onset is placed.", "In our tests on five halides of Tl or Pb, HSE06's gap with the coupling was 0.4 to 1.0 eV narrower than the measured one.", "The remaining notes are on the crystal's structure and ground state.", "Without spin–orbit coupling, the gap in r²SCAN+rVV10 of a halide of Tl or Pb is typically about 10% too narrow.", "With spin–orbit coupling a gap in r²SCAN+rVV10 is usually too narrow, so it needn't be nearer the real one than the gap without."], "structure": {"cell": {"a": 7.604, "c": 7.468}, "sites": [["Cs", "1a", 0, 0, 0], ["Pb", "1d", "1/3", "2/3", 0.5], ["Sb", "1f", "2/3", "1/3", 0.5], ["Br", "6l", 0.3925, 0.0205, 0.7285]], "relaxed_in": "r²SCAN+rVV10", "starting_structure": "a guess, made by putting other elements into a known structure and scaling its cell"}, "values": {"refractive_index_at_long_wavelengths": 2.04, "electronic_permittivity": 4.17, "refractive_index_at_589_nm": 2.17, "refractive_index_at_589_nm_by_polarisation": {"across c": 2.18, "along c": 2.15}, "birefringence_at_long_wavelengths": 0.017, "birefringence_at_589_nm": 0.031, "abbe_number": 9.8, "onset_of_direct_absorption_at_1_per_μm_eV": 3.2, "onset_above_band_gap_eV": 0.05, "onset_of_direct_absorption_at_10_per_μm_eV": 3.41, "direct_absorption_at_589_nm_per_μm": 0, "efficiency_of_an_ideal_solar_cell_0.5_μm_thick_by_direct_absorption_percent": 2.8}, "ground_state": {"method": "r²SCAN+rVV10", "program": "dft", "energy_above_hull_meV_per_atom": 73, "magnetic_order": "none"}, "notes_on_the_results": {"notes": ["Every transition is moved up by 0.41 eV, which without the coupling would make the least direct gap 3.52 eV, as in HSE06. The coupling narrows r²SCAN's least direct gap by 0.35 eV, to 2.76 eV, which the shift makes 3.17 eV. It narrows r²SCAN's band gap by 0.36 eV, and the same change turns the 3.51 eV in HSE06 into 3.15 eV.", "The polarisations' onsets lie close together: their spread, from where one reaches 1 per μm to where all do, is 0.04 eV.", "Up to 10 eV, the mean ε₂, smoothed by 0.1 eV, has peaks of 3.8 at 3.8 eV, 4.9 at 4.4 eV, 6.4 at 5.8 eV and 3.1 at 6.8 eV.", "Sunlight (AM1.5G) offers 1.2 mA/cm² above the band gap of 3.15 eV, of which a film 500 nm thick on a mirror, with no reflection at its front, absorbs 1.1. With only the radiative loss of a perfect absorber with that gap, a film's efficiency would be 2.8%.", "Without the coupling, by the same functional and shift, absorption would reach 1 per μm at 3.52 eV, which is 0.01 eV above its band gap of 3.51 eV; the index at 589 nm would be 2.13; the Abbe number would be 11.7; a film's efficiency would be 1.2%."]}, "run_times": {"this_property": ["r²SCAN single point, 2 runs (9 atoms): 8 s (3×3×3 k-mesh) and 12 s (5×5×5 k-mesh) on 4 vCPUs (Intel Xeon).", "r²SCAN single point with band energies, 2 runs (9 atoms, 3×3×3 k-mesh): 12 s (bands at 15 k-points) and 17 s (bands at 40 k-points) on 4 vCPUs (Intel Xeon).", "HSE06 single point with band energies (9 atoms, 3×3×3 k-mesh, bands at 5 k-points): 29 s on 16 vCPUs (Intel Xeon).", "r²SCAN+SOC single point with band energies (9 atoms, 3×3×3 k-mesh, with a search for the band edges over many further k-points): 13 s on 16 vCPUs (Intel Xeon).", "r²SCAN+SOC single point with independent-particle optics (9 atoms, 4×4×4 k-mesh, 16×16×16 k-mesh for the optics, 206 bands): 28 min on 16 vCPUs (Intel Xeon).", "r²SCAN single point with independent-particle optics (9 atoms, 4×4×4 k-mesh, 16×16×16 k-mesh for the optics, 103 bands): 2.7 min on 16 vCPUs (Intel Xeon).", "r²SCAN single point with independent-particle optics (9 atoms, 4×4×4 k-mesh, 103 bands, k·p interpolation between the k-points): 1.7 min on 4 vCPUs (Intel Xeon).", "Together these used 8.6 vCPU-hours."]}}